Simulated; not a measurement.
{"formula": "Sc3PtAu2", "space_group": "P4/mmm", "property": "plasma frequency and Fermi velocity", "method": {"name": "r²SCAN", "program": "The DFT code and BoltzTraP2 26.3.1", "known_error": "In our tests on 28 metals, its plasma frequencies missed the measured ones by 13% in the median and were mostly too high, most of all in the magnets Fe and FeSn, at 1.7 and 2.6 times the measured."}, "notes": ["BoltzTraP2 interpolated the bands from 1125 irreducible k-points. The sums over the Fermi surface are at 300 K, without spin–orbit coupling. The plasma frequency is Drude's, unscreened. All electrons are taken to have one mean free path λ, which isn't calculated. Correlations that make electrons heavier are left out."], "values": {"plasma_frequency_eV": 5.55, "rms_fermi_velocity_1e5_m_per_s": 6.13, "resistivity_times_mean_free_path_1e-16_ohm_m2": 10.3, "lowest_plasma_frequency_eV": 4.37, "highest_plasma_frequency_eV": 6.06, "resistivity_times_mean_free_path_along_best_axis_1e-16_ohm_m2": 9.07, "resistivity_times_mean_free_path_along_worst_axis_1e-16_ohm_m2": 14.1}, "structure": {"cell": {"a": 3.341, "c": 10.112}, "sites": [["Sc", "1a", 0, 0, 0], ["Sc", "2g", 0, 0, 0.3417], ["Pt", "1d", 0.5, 0.5, 0.5], ["Au", "2h", 0.5, 0.5, 0.1713]], "relaxed_in": "r²SCAN", "starting_structure": "a calculated one from the Alexandria database"}, "ground_state": {"method": "r²SCAN", "program": "dft", "energy_above_hull_meV_per_atom": 7, "magnetic_order": "none"}, "notes_on_the_results": {"notes": ["The plasma frequency is 6.06 eV in the ab plane and 4.37 along c, with a root mean square of 5.55. On their own k-mesh, these sums have 0.59 states per eV and atom at the Fermi level.", "The resistivity times λ is 9.07 × 10⁻¹⁶ Ω m² in the ab plane and 14.1 along c, with a harmonic mean of 10.3."]}, "run_times": {"this_property": ["r²SCAN single point with band energies, 2 runs (6 atoms, 392 k-points): 14 s (bands at 72 k-points) and 19 s (bands at 180 k-points) on 4 vCPUs (AMD EPYC).", "r²SCAN single point with band energies, 5 runs (6 atoms, 392 k-points): from 10 s (bands at 429 k-points) to 17 s (bands at 1,125 k-points) on 16 vCPUs (AMD EPYC), summing to 62 s.", "BoltzTraP2, band interpolation and Boltzmann transport, 4 runs (6 atoms, 6 bands): from 8 s (72 irreducible k-points) to 18 s (1,125 irreducible k-points) on 4 vCPUs (AMD EPYC), summing to 51 s.", "Together these used 22 vCPU-minutes."]}}